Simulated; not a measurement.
{"formula": "YSc4", "space_group": "I4/mmm", "property": "magnetic ground state among collinear orders", "method": {"name": "r²SCAN", "program": "dft", "known_error": "On metals with no moment on V to Ni or in an f shell in our tests, it told rightly whether a magnet has a net moment or is an antiferromagnet in 4 of 7, gave moments to 7 of 18 that have no magnetic order, and made weak magnets' moments several times too large. Its competing phases and elements may have used any of our builds. Put on one zero, their energies agreed within 0.13 meV per atom in nine of ten, but about one magnetic run in fifty ended in another state."}, "notes": ["The moments are spins alone, and a site's is that within a sphere whose radius is about 0.4 of its atom's shortest bond.", "A label such as Sc1 counts that element's sites, in the structure's order.", "The polarisation is averaged over about 0.1 eV.", "r²SCAN can give a metal moments that are too large, or that the real one lacks, and can choose the wrong order."], "caution": "Some of these results are doubtful; see the notes after them.", "values": {"magnetic_order": "ferrimagnetic", "kind_of_order_is_decided_in_this_method": true, "net_moment_μB_per_formula_unit": 1.02, "magnetisation_T": 0.088, "site_moments_μB": {"Y": 0.06, "Sc1": [0.62, 0.01], "Sc2": [0.64, -0.64]}, "spin_polarisation_at_fermi_level_percent": 7, "list_of_orders": [{"order": "the ground state's order (spins opposed in all of the Sc1–Sc2 pairs at 4.32 Å)", "energy_meV_per_magnetic_atom": -32}, {"order": "parallel spins (0.5 μB on Y and 0.6 μB on only half of the Sc)", "energy_meV_per_magnetic_atom": -16.9}, {"order": "parallel spins (0.6 μB on only 1/4 of the Sc)", "energy_meV_per_magnetic_atom": -7.9}, {"order": "parallel spins (0.2 μB on Y)", "energy_meV_per_magnetic_atom": 0}]}, "structure": {"cell": {"a": 3.439, "c": 22.798}, "sites": [["Y", "2a", 0, 0, 0], ["Sc", "4e", 0, 0, 0.2033], ["Sc", "4e", 0, 0, 0.3926]], "relaxed_in": "r²SCAN", "starting_structure": "a calculated one from the Alexandria database"}, "ground_state": {"method": "r²SCAN", "program": "dft", "energy_above_hull_meV_per_atom": 79}, "notes_on_the_results": {"notes": ["By their coarse meshes of k-points, the list's energies can be several meV off.", "Spins are parallel out to 3.44 Å, and opposed in all of the Sc1–Sc2 pairs at 4.32 Å and in none of the Sc1–Sc1 pairs at 4.86 Å.", "This is the lowest state found from 30 collinear starts. The list's distances and energies, per magnetic atom, are from rougher runs with fewer k-points, on one structure close to the final one. With the two compared states relaxed and with the full k-points, this state lies 23 meV per magnetic atom below parallel spins. The list leaves out further states, from −6.4 up. The atoms that count as magnetic here are 3/4 of the Sc.", "In its magnetic order, a distortion shifts atoms by up to 0.03 Å, which is averaged out in the structure that is given."]}}